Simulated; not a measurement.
{"formula": "C4H10N4S2", "space_group": "P2_1/c", "property": "refractive index and optical absorption", "method": {"name": "r²SCAN+rVV10 by independent particles, moved to HSE06's gap, without excitons, local fields, phonons or spin–orbit coupling", "program": "dft", "known_error": "In our tests on three crystals of molecules or rare-gas atoms the refractive index was 6 to 9% too high, partly because their relaxed cells are denser than the measured ones."}, "notes": ["Local fields, which are strong in a molecule or a molecular ion, would lower the index most along its bonds, and can halve the birefringence.", "The onsets rest on HSE06's gap, which is too narrow in such crystals, and leave out excitons, which lower a real edge and so take back much of that error, or reverse it. In our two tests, that gap lay 0.3 and 0.4 eV above the measured edge of absorption.", "Coordinates of k are in the reciprocal axes of the conventional cell.", "The remaining notes are on the crystal's structure and ground state.", "In a crystal of molecules, the gap in r²SCAN+rVV10 was typically 35 to 45% narrower than by G₀W₀ in our tests."], "values": {"refractive_index_at_long_wavelengths": 1.76, "electronic_permittivity": 3.11, "refractive_index_at_589_nm": 1.8, "refractive_index_at_589_nm_by_polarisation": {"at 41° from c": 1.6, "along b": 1.86, "at 29° from a": 1.92}, "birefringence_at_long_wavelengths": 0.286, "birefringence_at_589_nm": 0.318, "abbe_number": 29, "onset_of_direct_absorption_at_1_per_μm_eV": 5.75, "onset_above_band_gap_eV": 0.04, "onset_of_direct_absorption_at_10_per_μm_eV": 5.83, "direct_absorption_at_589_nm_per_μm": 0, "efficiency_of_an_ideal_solar_cell_0.5_μm_thick_by_direct_absorption_percent": 0.0}, "structure": {"cell": {"a": 6.994, "b": 7.68, "c": 16.025, "beta": 102.2}, "sites": [["C", "4e", 0.0393, 0.0911, 0.0108], ["C", "4e", 0.0644, 0.5866, 0.1574], ["C", "4e", 0.4294, 0.0511, 0.4664], ["C", "4e", 0.4497, 0.5234, 0.3619], ["H", "4e", 0.0527, 0.688, 0.5283], ["H", "4e", 0.0903, 0.2574, 0.1157], ["H", "4e", 0.0991, 0.621, 0.3869], ["H", "4e", 0.1335, 0.0459, 0.1411], ["H", "4e", 0.1883, 0.1026, 1.0005], ["H", "4e", 0.2792, 0.0358, 0.4746], ["H", "4e", 0.3468, 0.057, 0.3348], ["H", "4e", 0.3995, 0.6452, 0.8749], ["H", "4e", 0.4185, 0.0044, 0.6297], ["H", "4e", 0.4667, 0.1893, 0.4691], ["N", "4e", 0.0416, 0.13, 0.1013], ["N", "4e", 0.1501, 0.0161, 0.6243], ["N", "4e", 0.3593, 0.6272, 0.392], ["N", "4e", 0.4399, 0.5142, 0.8806], ["S", "4e", 0.0553, 0.2305, 0.2998], ["S", "4e", 0.4224, 0.6184, 0.6779]], "relaxed_in": "r²SCAN+rVV10", "starting_structure": "a measured one from the Crystallography Open Database"}, "ground_state": {"method": "r²SCAN+rVV10", "program": "dft", "energy_above_hull_meV_per_atom": 115, "magnetic_order": "none"}, "notes_on_the_results": {"notes": ["Every transition is moved up by 0.83 eV, which makes the least direct gap 5.73 eV, as in HSE06. That is also its band gap, to within 0.02 eV.", "The transition across r²SCAN+rVV10's least direct gap, at the zone-boundary point k = (0.5, 0, 0), is weak: its Kane energy 2|p|²/m is 0.08 eV, as a mean over polarisations. The first transition at that point whose mean Kane energy is 1 eV or more lies 0.44 eV higher. But absorption is strong just above that gap, so the transition across the least direct gap doesn't describe the edge.", "The polarisations' onsets lie close together: their spread, from where one reaches 1 per μm to where all do, is 0.01 eV.", "Up to 13 eV, the mean ε₂, smoothed by 0.1 eV, has peaks of 9.2 at 6.6 eV and 3.3 at 11.7 eV."]}, "run_times": {"this_property": ["HSE06 single point with band energies (80 atoms, 9 k-points, bands at 9 k-points): 49 s on 32 vCPUs (Intel Xeon).", "r²SCAN+rVV10 single point with independent-particle optics (80 atoms, 24 k-points, 12-point k-mesh for the optics, 315 bands, k·p interpolation between the k-points): 54 s on 16 vCPUs (Intel Xeon).", "r²SCAN+rVV10 single point with independent-particle optics (80 atoms, 24 k-points, 1 k-point for the optics, 133 empty bands): 1.8 min on 16 vCPUs (Intel Xeon).", "Together these used 69 vCPU-minutes."]}}